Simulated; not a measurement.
{"formula": "Ba2Sr5Au4", "space_group": "C2/m", "property": "relaxed structure and formation energy", "method": {"name": "r²SCAN", "program": "dft", "known_error": "On alloys and other crystals with few anions or none in our tests, it missed measured formation enthalpies by 0.05 eV per atom and volumes by 1.5% on average. Its competing phases and elements may have used any of our builds. Put on one zero, their energies agreed within 0.13 meV per atom in nine of ten, but about one magnetic run in fifty ended in another state."}, "notes": ["A learned potential took the relaxation's first steps, and DFT finished it. No distortion of lower symmetry was looked for, except any that an order of spins or orbitals brings, so the crystal may be unstable against one.", "The values with spin–orbit coupling rest on a further run, with no atom moved. All the others leave it out.", "The hull is built from a list of measured and predicted phases of these elements, in the same method. Most of those were relaxed by a learned potential and then loosely by DFT, which in a few left the potential's cell as it was.", "In our tests the cohesive energies of 22 transition metals missed by 0.4 eV per atom on average, and a compound carries its elements' errors in proportion.", "The states at the Fermi level are averaged over about 0.1 eV.", "A label such as Sr1 counts that element's sites, in the structure's order.", "The formation energy is relative to bcc Ba, fcc Sr (ferromagnetic in r²SCAN, unlike the real metal; the moments lower that metal by about 8 meV per Sr atom) and fcc Au.", "Our list of phases has no other structure of this formula, so none was compared."], "structure": {"cell": {"a": 19.779, "b": 4.487, "c": 11.01, "beta": 123.69}, "sites": [["Ba", "4i", 0.0448, 0, 0.3846], ["Sr", "2a", 0, 0, 0], ["Sr", "4i", 0.2521, 0, 0.3333], ["Sr", "4i", 0.344, 0, 0.048], ["Au", "4i", 0.1599, 0, 0.7514], ["Au", "4i", 0.3877, 0, 0.7495]], "relaxed_in": "r²SCAN", "before_relaxation": {"source": "a calculated one from the Alexandria database", "space_group": "C2/m", "cell": {"a": 19.833, "b": 4.512, "c": 11.103, "beta": 123.38}, "sites": [["Ba", "4i", 0.0455, 0, 0.3843], ["Sr", "2a", 0, 0, 0], ["Sr", "4i", 0.252, 0, 0.3317], ["Sr", "4i", 0.3444, 0, 0.0457], ["Au", "4i", 0.159, 0, 0.7518], ["Au", "4i", 0.3877, 0, 0.7543]]}}, "values": {"formation_energy_eV_per_atom": -0.601, "energy_above_hull_meV_per_atom": 29, "cohesive_energy_eV_per_atom": 3.03, "band_gap_eV": 0.0, "states_at_fermi_level_per_eV_per_atom": 0.55, "unenhanced_sommerfeld_coefficient_mJ_per_K2_per_mol_of_atoms": 1.29, "density_g_per_cm3": 6.13, "volume_Å3_per_atom": 36.96, "magnetic_order": "none", "formation_energy_with_spin_orbit_eV_per_atom": -0.603, "band_gap_with_spin_orbit_eV": 0.0, "states_at_fermi_level_with_spin_orbit_per_eV_per_atom": 0.6, "dimensions_of_bonding": 3, "is_polar": false, "nearest_neighbours_Å": {"Sr–Au": 3.18, "Ba–Au": 3.34}, "neighbours": {"Ba": "4 Au (2 at 3.34, 1 at 3.36 and 1 at 3.45 Å), 5 Sr (1 at 3.82, 2 at 4.12 and 2 at 4.27 Å) and 1 Ba at 3.82 Å", "Sr1": "4 Au at 3.28 Å, 2 Ba at 3.82 Å and 4 Sr at 4.08 Å", "Sr2": "5 Au (2 at 3.27, 2 at 3.28 and 1 at 3.81 Å), 2 Ba at 4.12 Å and 6 Sr at 4.17 to 4.42 Å", "Sr3": "4 Au (2 at 3.18, 1 at 3.28 and 1 at 3.83 Å), 6 Sr (2 at 3.95, 2 at 4.08 and 2 at 4.17 Å) and 2 Ba at 4.27 Å", "Au1": "5 Sr (2 at 3.18 and 3 at 3.28 Å) and 2 Ba at 3.36 and 3.45 Å", "Au2": "6 Sr (4 at 3.27 to 3.28 and 2 at 3.81 to 3.83 Å) and 2 Ba at 3.34 Å"}, "lowest_mixture_of_other_formulas": [{"formula": "Sr3Au2", "space_group": "R-3", "share_of_atoms": 0.758, "formation_energy_eV_per_atom": -0.693, "structure_is_from": "the Materials Project"}, {"formula": "Ba3Au", "space_group": "P6_322", "share_of_atoms": 0.242, "formation_energy_eV_per_atom": -0.436, "structure_is_from": "our own calculations"}], "energy_above_that_mixture_meV_per_atom": 29}, "notes_on_the_results": {"notes": ["The relaxed crystal is itself among the listed phases, one from Alexandria.", "No lower state came from starting with parallel spins."]}, "run_times": {"relaxation_and_ground_state": ["The learned potential PET-MAD, first guess at the structure, which DFT may not use (11 atoms): 13 s on 4 vCPUs (AMD EPYC).", "r²SCAN single point, 2 runs (11 atoms): 15 s (96 k-points, light settings) and 43 s (36 k-points, spin-polarised) on 4 vCPUs (AMD EPYC).", "r²SCAN single point, 2 runs (11 atoms, 96 k-points, spin-polarised, light settings): 14 s each on 16 vCPUs (AMD EPYC).", "r²SCAN relaxation, 2 runs (11 atoms): 18 s (225 k-points, 2 steps) and 25 s (120 k-points, 6 steps) on 16 vCPUs (AMD EPYC).", "r²SCAN single point with band energies (11 atoms, 120 k-points, bands at 177 k-points): 26 s on 16 vCPUs (AMD EPYC).", "r²SCAN single point with density of states (11 atoms, 81 k-points, 648-point k-mesh for the density of states): 17 s on 16 vCPUs (AMD EPYC).", "r²SCAN+SOC single point with density of states (11 atoms, 81 k-points, 648-point k-mesh for the density of states): 82 s on 16 vCPUs (AMD EPYC).", "Together these used 57 vCPU-minutes."]}}